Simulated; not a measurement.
{"property": "core-level binding energies and their shifts (XPS)", "surface": "bare Cu₂O(111)", "species": "B2H6 (diborane), after a reaction on the surface. 1 of its B is bonded to 1 Cu of the surface; 1 of its B is bonded to 1 O of the surface; 2 of its H are each bonded to 1 Cu of the surface. It has rearranged. Within the adsorbate 1 B–H bond opened.", "structure_from": "r²SCAN+rVV10 in our DFT code relaxed it, after a search with a learned potential. That search was for the whole adsorbate and met this product on the way, so other products may lie lower, and the barrier to it wasn't calculated. In that functional it lies at -1.46 eV from the clean slab and the free adsorbate.", "series": ["Core levels of the products of the adsorption of B2H6 on bare oxides, changing the oxide"], "slab": "The slab was cut from the bulk crystal, with 4 trilayers, of which the lowest 2 are held. Its back is bare and relaxed. Here its cell has 32 O, 64 Cu, 2 B and 6 H in all, on 1.24 nm², which makes 0.81 of the added species per nm². This is the stoichiometric face, whose singly bonded Cu have sunk sideways, 1.6 Å from their sites, and move easily. A face without them may be more stable, and wasn't tried. The clean face is metastable, as a rearranged form of a slab of 96 atoms lies about 0.1 eV lower in r²SCAN+rVV10.", "definition": "A binding energy is the energy that takes one electron out of that atom's core shell, with the other electrons relaxed and the nuclei held, as in the main line of an X-ray photoelectron spectrum (XPS). It counts from the clean face's vacuum level, with the substrate's own lines held where they are on the clean face, as spectra are aligned in practice. A measured spectrum counts from the sample's Fermi level, and so lies several eV lower, so it's the distances between the lines here, the substrate's included, that compare with one. A shift is this line less the other, so that a positive one is a higher binding energy. Its initial-state part is the change in the depth of the shell's Kohn–Sham level without a hole, and its final-state part is the rest, which is negative where the hole is better screened. Satellites, multiplets and vibrations are left out.", "method": "Plane-wave PAW DFT in VASP 6.6.1, in r²SCAN, HSE06 and PBEsol, all on that one structure, with a cutoff of 450 eV, real-space projectors, Gaussian smearing of 0.05 eV, the Γ point, and the Coulomb kernel cut off across the vacuum. The PAW files are O, Cu, B and H. Each energy is the difference of two self-consistent total energies, with and without the hole (ΔSCF). The hole is spherical and has no spin, and the rest of the core is frozen. The runs have no spin. The electron leaves the slab. Our own classical correction turns the thin slab, with a hole in every cell, into a thick solid with one hole. It treats the hole as a charge in a layered dielectric (after Komsa and Pasquarello, Phys. Rev. Lett. 110, 095505, 2013), whose permittivity is the slab's own answer to a field in r²SCAN. With a hole the bands' fillings are held, with few or no empty bands, so VASP's warnings of too few bands and of their order are expected. The energy is minimised until a step gains under 3 meV, or for at most 16 steps (twice, if those still gain over 30), in PBEsol from the ground state's orbitals, and then in each other functional from the last one's. That aims at the state which grows out of the ground state, though where the hole pulls an empty level down, electrons can drift into it. Charges are Bader's, from critic2, and count the hole's own. They're only a rough guide to a shift, since a hole makes its atom's basin swell, and the border between two atoms of one element moves easily. So a species' gain of Bader electrons overstates what the hole draws from the slab, most of all where its atom is bonded to the surface. A bond here is a distance within about 0.4 Å of the sum of two covalent radii.", "scale": "The calculation gives only differences, so each functional is made to match one measured line of each element, which no shift depends on: B 1s at 199.98 eV in BCl3 gas (as given by Beach, 1985); Cu 2p3/2 at 932.7 eV from the Fermi level in copper (as given by the X-Ray Data Booklet), with HSE06 made to match r²SCAN on Cu(hfac)(vtms) gas instead; O 1s at 539.9 eV in H2O gas (as given by Ozaki et al., 2016). ", "known_errors": "Our lab check was on OH, water and small molecules on oxides, half of them on TiO₂. r²SCAN missed 14 measured shifts between two lines of one element in one sample by 0.30 eV on average, or 11% of their mean size (HSE06 by 0.31 eV and PBEsol by 0.29 eV), and by 1.1 at most, and had the right sign in 14 of the 14 of 0.2 eV or more. It missed 4 distances between lines of unlike elements by 0.34 eV on average, or 0.16% (HSE06 by 0.26 eV and PBEsol by 0.53 eV), and by 0.5 at most. That met our own marks. It had no case like this one, with such a species on this sort of substrate, so these values' errors may be larger. A transition metal's own line in a compound is less sure: r²SCAN missed 6 measured shifts of Ti, Cr, Fe and Co between gases by 0.45 eV on average, or 18% (HSE06 by 0.30 eV). The scale of Cu is set in a metallic crystal, and carries over to other materials less well. On such scales r²SCAN's binding energies of gases were off from measurements by -0.1 to +0.1 eV for Sn, -1.2 to -0.3 eV for Ti, -1.1 to -0.3 eV for Cr, +0.3 to +0.4 eV for Fe and +0.2 to +0.9 eV for Co (at most 0.3%), and no other element was tested. A distance between such a line and another element's has that error too, and shifts between like compounds should be surer. On the molecules by which we chose the PAW files, r²SCAN's shifts differed on average from those of all-electron PySCF, whose whole core relaxes, by 0.10 eV for B (3%; 5 molecules; 0.12 eV in the final-state part alone), 0.09 eV for Cu (16%; 3 molecules; 0.10 eV in the final-state part alone) and 0.03 eV for O (2%; 8 molecules; 0.05 eV in the final-state part alone). In tests on a few insulators and semiconductors, a line moved by 0.03 eV on average and 0.16 at most with the holes twice as far apart, at the same coverage (21 holes, in PBEsol); by 0.03 eV on average and 0.10 at most with a thicker slab (9 holes, in PBEsol); by 0.01 eV on average and 0.08 at most with a finer k-mesh (15 holes, in PBEsol); by 0.03 eV on average and 0.13 at most with a cutoff of 600 eV and exact projectors (9 holes, in r²SCAN). Between our thin slabs of one compound, the distance of the substrate's own lines from each other varies by up to about 0.4 eV (0.7 in SrTiO₃). No shift of a surface species from a free molecule was checked against measurements, and such a one also has the error of the face's vacuum level. The lines are for this coverage, and include the field of the species in the other cells. In three PBEsol tests outside metals, a quarter of the coverage moved a line by 0.14 to 0.37 eV, or 14 to 27% of the species' change to the vacuum level. A line also depends on its structure: bonds 0.02 Å shorter moved one molecule's Hf 4f by 0.22 eV.", "doubts_on_the_structure": ["Its slab is in a rearranged form, 0.1 eV below that of the clean face whose lines are given here, and its energy counts from that lower one."], "substrate": {"about": "Its own lines are of a hole on one atom near the clean slab's middle, which is only 4 Å under its outermost atoms, moved by their initial-state shifts to the mean of that element's atoms there.", "binding_energy_eV": {"Cu 2p3/2": {"r²SCAN": 937.39, "HSE06": 937.46, "PBEsol": 937.4}, "O 1s": {"r²SCAN": 535.73, "HSE06": 535.67, "PBEsol": 536.01}}, "standard_deviation_of_those_atoms'_levels_in_r²SCAN_eV": {"Cu": 0.1, "O": 0.0}, "electronic_permittivity_in_the_slab's_middle_in_r²SCAN": 9.7, "change_of_the_vacuum_level_from_the_clean_face's_in_r²SCAN_eV": 0.23}, "lines": [{"line": "B 1s", "atom": "B1", "which_is": "B in B2H6, bonded to 3 H, and to O of the surface", "atoms_like_it_with_itself": 1, "bond_lengths_ang": {"H": [1.2, 1.21, 1.39], "surface O": [1.49]}, "height_over_the_clean_face's_outermost_heavy_atom_ang": 1.4, "doubt": "Its energy was slow to settle, probably as electrons drifted into a level that the hole pulls down. So every functional's value may include some or all of that transfer, and a measured line may be split, or lie higher. ", "binding_energy_eV": {"r²SCAN": 195.07, "HSE06": 195.02, "PBEsol": 195.2}, "shifts": [{"from": "free B2H6's B bonded to 4 H and B", "eV": {"r²SCAN": -1.73, "HSE06": -1.63, "PBEsol": -1.81}, "initial-state_part_in_r²SCAN_eV": 0.47, "final-state_part_in_r²SCAN_eV": -2.2}], "in_r²SCAN": {"bader_charge_without_and_with_the_hole_e": [1.94, 0.45], "species'_gain_of_bader_electrons_with_the_hole": 0.54, "correction_for_the_hole's_images_already_included_eV": 2.51}}, {"line": "B 1s", "atom": "B2", "which_is": "B in B2H6, bonded to 4 H, and to Cu of the surface", "atoms_like_it_with_itself": 1, "bond_lengths_ang": {"H": [1.19, 1.24, 1.27, 1.28], "surface Cu": [2.1]}, "height_over_the_clean_face's_outermost_heavy_atom_ang": 1.5, "binding_energy_eV": {"r²SCAN": 193.7, "HSE06": 193.59, "PBEsol": 193.91}, "shifts": [{"from": "free B2H6's B bonded to 4 H and B", "eV": {"r²SCAN": -3.1, "HSE06": -3.06, "PBEsol": -3.1}, "initial-state_part_in_r²SCAN_eV": -0.42, "final-state_part_in_r²SCAN_eV": -2.68}], "in_r²SCAN": {"bader_charge_without_and_with_the_hole_e": [1.69, -0.13], "species'_gain_of_bader_electrons_with_the_hole": 0.35, "correction_for_the_hole's_images_already_included_eV": 2.49}}, {"line": "Cu 2p3/2", "atom": "Cu3", "which_is": "surface Cu bonded to 2 H and O, and to B of the species", "atoms_like_it_with_itself": 1, "bond_lengths_ang": {"H": [1.73, 1.8], "O": [1.88], "species B": [2.1]}, "height_over_the_clean_face's_outermost_heavy_atom_ang": -0.5, "binding_energy_eV": {"r²SCAN": 937.88, "HSE06": 937.94, "PBEsol": 937.9}, "shifts": [{"from": "the substrate's own line", "eV": {"r²SCAN": 0.49, "HSE06": 0.47, "PBEsol": 0.5}, "initial-state_part_in_r²SCAN_eV": -0.12, "final-state_part_in_r²SCAN_eV": 0.61}], "in_r²SCAN": {"bader_charge_without_and_with_the_hole_e": [0.5, 1.08], "correction_for_the_hole's_images_already_included_eV": 2.21}}, {"line": "O 1s", "atom": "O4", "which_is": "surface O bonded to 3 Cu, and to B of the species", "atoms_like_it_with_itself": 1, "bond_lengths_ang": {"Cu": [1.86, 1.89, 1.89], "species B": [1.49]}, "height_over_the_clean_face's_outermost_heavy_atom_ang": -0.1, "binding_energy_eV": {"r²SCAN": 536.89, "HSE06": 536.87, "PBEsol": 537.11}, "shifts": [{"from": "the substrate's own line", "eV": {"r²SCAN": 1.16, "HSE06": 1.2, "PBEsol": 1.1}, "initial-state_part_in_r²SCAN_eV": 0.43, "final-state_part_in_r²SCAN_eV": 0.73}], "in_r²SCAN": {"bader_charge_without_and_with_the_hole_e": [-1.31, -0.85], "correction_for_the_hole's_images_already_included_eV": 2.28}}], "agreement_of_the_functionals": {"shifts_whose_sign_they_agree_on": 4, "shifts_whose_sign_they_disagree_on": 0, "their_mean_span": "0.09 eV, or 5% of the shifts' mean size"}, "clean_face's_top_atoms'_binding_energies_in_r²SCAN_eV": ["O bonded to 3 Cu, 0.0 Å deep: 535.11", "Cu bonded to 2 O, 0.7 Å deep: 937.66", "O bonded to 4 Cu, 1.1 Å deep: 536.13", "Cu bonded to O, 1.2 Å deep: 937.54", "O bonded to 4 Cu, 2.5 Å deep: 535.58"], "structure": {"about": "In Å, with z along the outward normal. The atoms with lines are numbered, and the rest of the species and the slab's nearest atoms follow.", "cell_ang": [[11.965, 0.0, 0.0], [-5.982, 10.362, 0.0], [0.0, 0.0, 22.0]], "atoms": ["B1 0.00 0.00 0.00", "B2 2.12 1.03 0.14", "Cu3 2.69 1.34 -1.86", "O4 -0.14 -0.06 -1.48", "H -0.12 -1.08 0.52", "H 2.46 1.45 1.21", "H -0.54 0.94 0.51", "H 1.61 1.94 -0.54", "H 1.36 0.03 0.30", "H 3.09 0.45 -0.43", "Cu -1.49 -1.19 -2.07", "O 3.12 1.50 -3.68", "Cu 1.31 -0.96 -2.29", "Cu -0.11 1.66 -2.26", "Cu 1.67 4.07 -2.15", "Cu 4.54 -1.40 -2.01", "Cu 1.60 0.74 -4.42", "O -0.07 3.51 -2.44", "Cu 4.71 3.60 -1.98", "O 3.26 4.48 -1.40", "O 2.84 -1.98 -2.44", "Cu 3.15 3.21 -4.43", "Cu 4.58 0.64 -4.43", "Cu -3.30 0.45 -2.49", "O 6.10 -0.82 -1.31", "Cu -1.38 0.85 -4.52", "Cu 0.09 -1.74 -4.50", "Cu 6.22 0.84 -2.00"]}, "run_times": ["the ground state of a slab in VASP, in PBEsol and then r²SCAN and then HSE06, with its answer to a field (104 atoms): 2,227 s on 16 vCPUs (AMD EPYC).", "a core hole of a slab in VASP, in PBEsol and then r²SCAN and then HSE06, 4 runs (104 atoms): 1,916 to 2,514 s each on 16 vCPUs (AMD EPYC)."]}